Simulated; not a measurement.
{"formula": "Rb2SbF5", "space_group": "Cmcm", "property": "infrared spectrum", "method": {"name": "r²SCAN, from the harmonic vibrations at Γ and the Born charges", "program": "dft", "known_error": "In our tests of r²SCAN on 200 measured infrared and Raman lines of 41 crystals, half of the frequencies were within 1.6% and nine in ten within 7%, soft ones worst, but no intensity was compared with a measurement."}, "notes": ["By symmetry, the optical modes are 7Ag + 7B1g + 3B2g + 7B3g, seen in Raman spectra alone; 6B1u + 6B2u + 6B3u, seen in infrared spectra alone; and 3Au, seen in neither.", "Only a few kinds of bond are examined in naming a mode's motion, so it may also stretch others.", "The lines are at their harmonic, transverse frequencies. Stability away from Γ wasn't calculated. Intensities are areas, averaged over directions and for a mole of the formula as it's written. A relative one has the largest as 100, and is null where symmetry forbids the line. Brackets give the direction of the field that is absorbed. Only the main shares of the kinetic energy are given.", "The values leave out spin–orbit coupling.", "The remaining notes are on the crystal's structure and ground state.", "The gap of a halide in r²SCAN is typically 25 to 35% too narrow, by our tests."], "caution": "Some of these results are doubtful; see the notes after them.", "structure": {"cell": {"a": 6.403, "b": 13.658, "c": 6.821}, "sites": [["Rb", "4c", 0, 0.0572, 0.25], ["Rb", "4c", 0, 0.7415, 0.25], ["Sb", "4c", 0, 0.411, 0.25], ["F", "4c", 0, 0.2673, 0.25], ["F", "16h", 0.2317, 0.3829, 0.0417]], "relaxed_in": "r²SCAN", "starting_structure": "a calculated one from the Materials Cloud three-dimensional crystals database, as copied in the data set Massive Atomic Diversity"}, "values": {"infrared_active_lines": 18, "strongest_line_cm-1": 353, "its_intensity_km_per_mol": 502, "total_intensity_km_per_mol": 1727, "highest_polar_longitudinal_frequency_cm-1": 559, "lines": [{"frequency_cm-1": 34, "symmetry": "B1g", "relative_intensity": null, "raman_active": true, "kinetic_energy": "F 52%, Rb 47%"}, {"frequency_cm-1": 44, "symmetry": "B1u (∥ c)", "relative_intensity": 0, "raman_active": false, "kinetic_energy": "F 53%, Rb 46%"}, {"frequency_cm-1": 48, "symmetry": "B3g", "relative_intensity": null, "raman_active": true, "kinetic_energy": "Rb 57%, F 29%"}, {"frequency_cm-1": 60, "symmetry": "B3g", "relative_intensity": null, "raman_active": true, "kinetic_energy": "Sb 37%, F 32%, Rb 31%", "motion": "shifts SbF₅ groups"}, {"frequency_cm-1": 64, "symmetry": "B1g", "relative_intensity": null, "raman_active": true, "kinetic_energy": "Sb 40%, F 31%, Rb 29%", "motion": "shifts SbF₅ groups"}, {"frequency_cm-1": 65, "symmetry": "Ag", "relative_intensity": null, "raman_active": true, "kinetic_energy": "Rb 95%"}, {"frequency_cm-1": 67, "symmetry": "B2g", "relative_intensity": null, "raman_active": true, "kinetic_energy": "F 100%", "motion": "turns SbF₅ groups"}, {"frequency_cm-1": 71, "symmetry": "Au", "relative_intensity": null, "raman_active": false, "kinetic_energy": "F 100%", "motion": "turns SbF₅ groups"}, {"frequency_cm-1": 72, "symmetry": "B3u (∥ a)", "relative_intensity": 3, "raman_active": false, "kinetic_energy": "Rb 83%"}, {"frequency_cm-1": 76, "symmetry": "B1u (∥ c)", "relative_intensity": 3, "raman_active": false, "kinetic_energy": "Rb 52%, F 27%, Sb 22%"}, {"frequency_cm-1": 79, "symmetry": "Ag", "relative_intensity": null, "raman_active": true, "kinetic_energy": "Rb 73%, Sb 17%"}, {"frequency_cm-1": 81, "symmetry": "B2u (∥ b)", "relative_intensity": 8, "raman_active": false, "kinetic_energy": "Rb 73%"}, {"frequency_cm-1": 88, "symmetry": "Ag", "relative_intensity": null, "raman_active": true, "kinetic_energy": "Sb 47%, Rb 30%, F 22%", "motion": "shifts SbF₅ groups"}, {"frequency_cm-1": 91, "symmetry": "B1g", "relative_intensity": null, "raman_active": true, "kinetic_energy": "Rb 46%, F 39%"}, {"frequency_cm-1": 97, "symmetry": "B3g", "relative_intensity": null, "raman_active": true, "kinetic_energy": "F 66%, Rb 33%", "motion": "turns SbF₅ groups"}, {"frequency_cm-1": 99, "symmetry": "B1g", "relative_intensity": null, "raman_active": true, "kinetic_energy": "Rb 76%, F 18%"}, {"frequency_cm-1": 99, "symmetry": "B2u (∥ b)", "relative_intensity": 5, "raman_active": false, "kinetic_energy": "Rb 83%"}, {"frequency_cm-1": 104, "symmetry": "B3u (∥ a)", "relative_intensity": 0, "raman_active": false, "kinetic_energy": "F 82%", "motion": "turns SbF₅ groups"}, {"frequency_cm-1": 109, "symmetry": "B3u (∥ a)", "relative_intensity": 18, "raman_active": false, "kinetic_energy": "Rb 62%, F 28%"}, {"frequency_cm-1": 110, "symmetry": "B1u (∥ c)", "relative_intensity": 8, "raman_active": false, "kinetic_energy": "Rb 56%, F 36%"}, {"frequency_cm-1": 123, "symmetry": "B3g", "relative_intensity": null, "raman_active": true, "kinetic_energy": "Rb 74%"}, {"frequency_cm-1": 129, "symmetry": "B3g", "relative_intensity": null, "raman_active": true, "kinetic_energy": "F 92%", "motion": "bends SbF₅ groups"}, {"frequency_cm-1": 134, "symmetry": "B1u (∥ c)", "relative_intensity": 5, "raman_active": false, "kinetic_energy": "F 93%", "motion": "bends SbF₅ groups"}, {"frequency_cm-1": 154, "symmetry": "B1g", "relative_intensity": null, "raman_active": true, "kinetic_energy": "F 92%", "motion": "bends SbF₅ groups"}, {"frequency_cm-1": 155, "symmetry": "B3u (∥ a)", "relative_intensity": 0, "raman_active": false, "kinetic_energy": "F 90%", "motion": "bends SbF₅ groups"}, {"frequency_cm-1": 182, "symmetry": "B2g", "relative_intensity": null, "raman_active": true, "kinetic_energy": "F 100%", "motion": "bends SbF₅ groups"}, {"frequency_cm-1": 196, "symmetry": "Au", "relative_intensity": null, "raman_active": false, "kinetic_energy": "F 100%", "motion": "bends SbF₅ groups"}, {"frequency_cm-1": 203, "symmetry": "Ag", "relative_intensity": null, "raman_active": true, "kinetic_energy": "F 99%", "motion": "bends SbF₅ groups"}, {"frequency_cm-1": 217, "symmetry": "B2u (∥ b)", "relative_intensity": 2, "raman_active": false, "kinetic_energy": "F 94%", "motion": "bends SbF₅ groups"}, {"frequency_cm-1": 240, "symmetry": "B2u (∥ b)", "relative_intensity": 22, "raman_active": false, "kinetic_energy": "F 76%, Sb 24%", "motion": "bends SbF₅ groups"}, {"frequency_cm-1": 271, "symmetry": "Ag", "relative_intensity": null, "raman_active": true, "kinetic_energy": "F 81%, Sb 17%", "motion": "bends SbF₅ groups"}, {"frequency_cm-1": 278, "symmetry": "B1u (∥ c)", "relative_intensity": 18, "raman_active": false, "kinetic_energy": "F 83%, Sb 17%", "motion": "bends SbF₅ groups"}, {"frequency_cm-1": 289, "symmetry": "B3u (∥ a)", "relative_intensity": 24, "raman_active": false, "kinetic_energy": "F 80%, Sb 19%", "motion": "bends SbF₅ groups"}, {"frequency_cm-1": 293, "symmetry": "B3g", "relative_intensity": null, "raman_active": true, "kinetic_energy": "F 90%", "motion": "bends SbF₅ groups"}, {"frequency_cm-1": 298, "symmetry": "B1g", "relative_intensity": null, "raman_active": true, "kinetic_energy": "F 88%", "motion": "bends SbF₅ groups"}, {"frequency_cm-1": 351, "symmetry": "B1g", "relative_intensity": null, "raman_active": true, "kinetic_energy": "F 79%, Sb 20%", "motion": "stretches Sb–F antisymmetrically"}, {"frequency_cm-1": 353, "symmetry": "B1u (∥ c)", "relative_intensity": 100, "raman_active": false, "kinetic_energy": "F 84%, Sb 16%", "motion": "stretches Sb–F antisymmetrically"}, {"frequency_cm-1": 362, "symmetry": "B3u (∥ a)", "relative_intensity": 88, "raman_active": false, "kinetic_energy": "F 83%, Sb 17%", "motion": "stretches Sb–F antisymmetrically"}, {"frequency_cm-1": 373, "symmetry": "B3g", "relative_intensity": null, "raman_active": true, "kinetic_energy": "F 77%, Sb 22%", "motion": "stretches Sb–F antisymmetrically"}, {"frequency_cm-1": 383, "symmetry": "Au", "relative_intensity": null, "raman_active": false, "kinetic_energy": "F 100%", "motion": "stretches Sb–F antisymmetrically"}, {"frequency_cm-1": 383, "symmetry": "B2g", "relative_intensity": null, "raman_active": true, "kinetic_energy": "F 100%", "motion": "stretches Sb–F antisymmetrically"}, {"frequency_cm-1": 415, "symmetry": "Ag", "relative_intensity": null, "raman_active": true, "kinetic_energy": "F 100%", "motion": "stretches Sb–F"}, {"frequency_cm-1": 440, "symmetry": "B2u (∥ b)", "relative_intensity": 0, "raman_active": false, "kinetic_energy": "F 100%", "motion": "stretches Sb–F"}, {"frequency_cm-1": 527, "symmetry": "B2u (∥ b)", "relative_intensity": 40, "raman_active": false, "kinetic_energy": "F 87%", "motion": "stretches Sb–F"}, {"frequency_cm-1": 541, "symmetry": "Ag", "relative_intensity": null, "raman_active": true, "kinetic_energy": "F 86%", "motion": "stretches Sb–F"}]}, "ground_state": {"method": "r²SCAN", "program": "dft", "energy_above_hull_meV_per_atom": 0, "magnetic_order": "none"}, "notes_on_the_results": {"notes": ["The second strongest line, at 362 cm⁻¹, is 88% as strong as the strongest, so a small error could make them change places.", "The Born charges, as means over directions and each element's atoms, are 1.28 for Rb, 3.30 for Sb and −1.17 for F. A line's dipole needn't follow from the mean Born charges, since their principal values run from 2.54 to 3.72 for Sb and from −2.10 to −0.70 for F."]}, "run_times": {"this_property": ["r²SCAN DFPT Γ-point phonons, permittivity and Born charges with their ground state (16 atoms, 36 k-points, further k-points of its own for the field's response): 29 s on 16 vCPUs (AMD EPYC)."]}}